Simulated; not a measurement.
{"formula": "CaPbIn2O6", "space_group": "R3", "property": "electric field gradients and quadrupole couplings", "method": {"name": "r²SCAN", "program": "dft", "known_error": "In our tests on 74 crystals, 83 quadrupole couplings of various elements lay typically 10% from the measured ones, and within 25% four times in five, though small ones can be far off."}, "notes": ["The gradients are for atoms at rest. Vzz is the tensor's principal value of largest size. A coupling is the size of eQVzz/h, for the isotope's tabulated quadrupole moment Q (Stone, IAEA, INDC(NDS)-0833, 2021). A site's number counts its element's sites in the structure's order.", "Spin–orbit coupling is left out, which can move the gradients at and beside Pb and In. In our tests it moved some heavy elements' by next to nothing, and Bi's in Bi₂Se₃ by over half.", "We haven't compared a gradient at Pb with measurement, so the known error doesn't cover it.", "The remaining notes are on the crystal's structure and ground state.", "The gap of an oxide of Zn, Cd, In or tetravalent Sn in r²SCAN is often half the real one."], "structure": {"cell": {"a": 5.619, "c": 14.823}, "sites": [["Ca", "3a", 0, 0, 0], ["Pb", "3a", 0, 0, 0.4906], ["In", "3a", 0, 0, 0.2805], ["In", "3a", 0, 0, 0.7816], ["O", "9b", 0.0072, 0.3084, 0.8823], ["O", "9b", 0.0299, 0.7295, 0.3861]], "relaxed_in": "r²SCAN", "starting_structure": "a calculated one from the Alexandria database"}, "values": {"sites": {"Ca": {"Vzz_1e21_V_per_m2": 2.5, "asymmetry": 0.0, "isotope": "43Ca", "quadrupole_coupling_size_MHz": 2.46, "highest_NQR_line_MHz": 0.528}, "Pb": {"Vzz_1e21_V_per_m2": 7.32, "asymmetry": 0.0}, "In1": {"Vzz_1e21_V_per_m2": 1.35, "asymmetry": 0.0, "Vzz_axis": "along c", "isotope": "115In", "quadrupole_coupling_size_MHz": 25.3, "highest_NQR_line_MHz": 4.21}, "In2": {"Vzz_1e21_V_per_m2": 5.51, "asymmetry": 0.0, "Vzz_axis": "along c", "isotope": "115In", "quadrupole_coupling_size_MHz": 103, "highest_NQR_line_MHz": 17.2}, "O1": {"Vzz_1e21_V_per_m2": -8.29, "asymmetry": 0.78, "isotope": "17O", "quadrupole_coupling_size_MHz": 5.13, "highest_NQR_line_MHz": 1.41}, "O2": {"Vzz_1e21_V_per_m2": -6.3, "asymmetry": 0.15, "isotope": "17O", "quadrupole_coupling_size_MHz": 3.9, "highest_NQR_line_MHz": 1.16}}}, "ground_state": {"method": "r²SCAN", "program": "dft", "energy_above_hull_meV_per_atom": 25, "magnetic_order": "none"}, "notes_on_the_results": {"notes": ["By Löwdin's projections, In1's p orbital along the axis of Vzz holds 0.39 electrons, and the two across it 0.40 each on average; In2's p orbital along the axis of Vzz holds 0.39 electrons, and the two across it 0.40 each on average. These counts move charge from anions to cations, so they compare only between sites with like neighbours, and to about 0.03 electron. In our tests an imbalance of under 0.2 electron followed the gradient poorly."]}, "run_times": {"this_property": ["r²SCAN single point with electric field gradients (10 atoms, 7×7×7 k-mesh): 16 s on 4 vCPUs (Intel Xeon).", "r²SCAN single point (10 atoms, 7×7×7 k-mesh): 21 s on 4 vCPUs (Intel Xeon).", "Together these used 2.5 vCPU-minutes."]}}